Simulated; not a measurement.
{"formula": "Na3CeSb2S6", "space_group": "C2/m", "property": "electric field gradients and quadrupole couplings", "method": {"name": "r²SCAN", "program": "dft", "known_error": "In our tests on 74 crystals, none a known magnet or with a U, 83 quadrupole couplings lay typically 10% from the measured ones, but small ones can be far off, and in four salts with nearly degenerate d orbitals Fe's Mössbauer splittings were mostly 1.6 to 3 times too large."}, "notes": ["The gradients are for atoms at rest. Vzz is the tensor's principal value of largest size. A coupling is the size of eQVzz/h, for the isotope's tabulated quadrupole moment Q (Stone, IAEA, INDC(NDS)-0833, 2021). A site's number counts its element's sites in the structure's order.", "Spin–orbit coupling is left out, which can move the gradients at and beside Ce and Sb. In our tests it moved some heavy elements' by next to nothing, and Bi's in Bi₂Se₃ by over half.", "The gradients are those of the magnetic state, whose order, uneven filling of the orbitals or slight distortion can give a site a gradient or an asymmetry that the structure's symmetry forbids. Where it makes a site's atoms differ, the largest is given. An NQR line leaves out the hyperfine field of that order, which would split it.", "The remaining notes are on the crystal's structure and ground state.", "r²SCAN leaves the 4f electron of trivalent Ce at the Fermi level, which can make an insulator a metal. A partly filled 4f shell has several states in r²SCAN, and a calculation can end in one that is up to 0.1 eV per atom above the lowest.", "r²SCAN can choose the wrong magnetic order, or give one to a crystal that really has none."], "caution": "Some of these results are doubtful; see the notes after them.", "structure": {"cell": {"a": 7, "b": 12.13, "c": 7.047, "beta": 109.31}, "sites": [["Na", "2a", 0, 0, 0], ["Na", "4g", 0, 0.3311, 0], ["Ce", "2d", 0, 0.5, 0.5], ["Sb", "4h", 0, 0.1668, 0.5], ["S", "4i", 0.2361, 0, 0.7344], ["S", "8j", 0.2482, 0.3289, 0.7323]], "relaxed_in": "r²SCAN", "starting_structure": "a calculated one from the Alexandria database"}, "values": {"sites": {"Na1": {"Vzz_1e21_V_per_m2": -0.45, "asymmetry": 0.04, "isotope": "23Na", "quadrupole_coupling_size_MHz": 1.12, "highest_NQR_line_MHz": 0.561}, "Na2": {"Vzz_1e21_V_per_m2": -0.21, "asymmetry": 0.99, "isotope": "23Na", "quadrupole_coupling_size_MHz": 0.525, "highest_NQR_line_MHz": 0.303}, "Ce": {"Vzz_1e21_V_per_m2": null}, "Sb": {"Vzz_1e21_V_per_m2": -0.35, "asymmetry": 0.34, "Vzz_axis": "at 53° to its shortest bond (to S)", "isotope": "121Sb", "quadrupole_coupling_size_MHz": 4.59, "highest_NQR_line_MHz": 1.35}, "S1": {"Vzz_1e21_V_per_m2": -7.06, "asymmetry": 0.06, "isotope": "33S", "quadrupole_coupling_size_MHz": 11.9, "highest_NQR_line_MHz": 5.93}, "S2": {"Vzz_1e21_V_per_m2": -7.19, "asymmetry": 0.1, "isotope": "33S", "quadrupole_coupling_size_MHz": 12.1, "highest_NQR_line_MHz": 6.04}}}, "ground_state": {"method": "r²SCAN", "program": "dft", "energy_above_hull_meV_per_atom": 39, "magnetic_order": "ferromagnetic", "kind_of_order_is_decided_in_this_method": false}, "notes_on_the_results": {"notes": ["In 10²¹ V/m², Vzz comes out as +4.38 (asymmetry 0.12) at Ce. That isn't given as a value, since the f shell may be partly filled, and this calculation can't be relied on for which of its orbitals are filled.", "By Löwdin's projections, Sb's p orbital along the axis of Vzz holds 0.75 electrons, and the two across it 0.74 each on average. These counts move charge from anions to cations, so they compare only between sites with like neighbours, and to about 0.03 electron. In our tests an imbalance of under 0.2 electron followed the gradient poorly.", "Where the asymmetry is near 1, Vzz's sign and axis say little.", "The remaining notes are on the crystal's structure and ground state.", "The magnetic order is undecided, since the lowest states are too close to rank with confidence.", "The magnetic order is in doubt, since the runs that ranked the orders may have filled the orbitals differently.", "Beside the open 4f shell of trivalent Ce, the gap in r²SCAN usually opens at the 4f levels, and one of this size was typically a third of HSE06's in our tests."]}, "run_times": {"this_property": ["r²SCAN single point with electric field gradients (12 atoms, 135 k-points, spin-polarised): 36 s on 16 vCPUs (AMD EPYC).", "r²SCAN single point (12 atoms, 135 k-points, spin-polarised): 78 s on 16 vCPUs (Intel Xeon).", "Together these used 30 vCPU-minutes."]}}